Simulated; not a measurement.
{"formula": "Sr3SnO", "space_group": "Pm-3m", "property": "core-level shift in X-ray photoemission", "of": {"line": "Sr 3d", "reference": "strontium, in space group 225"}, "method": {"name": "r²SCAN without spin–orbit coupling, with a core electron lifted to the Fermi level on one atom in a supercell of 40 atoms, and the valence electrons relaxed (ΔSCF). Our own script subtracts the reference crystal's result", "program": "VASP 6.6.1", "known_error": "In our tests on 43 lines of metals it missed the measured shifts by 0.3 eV on average, and Pd's and Pt's in intermetallics were about 0.6 too high."}, "notes": ["A positive shift is a higher binding energy than the reference's. The initial-state part is from the level's depth in the ground state, and the screening part is positive where the hole is screened less well than in the reference. Satellites, vibrations and surfaces are left out.", "The level's depth is from the crystal's own cell, and the screening part from two runs of the supercell with the same settings, with the hole and without. There the hole's atom is a species of its own, and the others may have softer PAW files.", "The reference was calculated at its measured structure."], "caution": "Some of these results are doubtful; see the notes after them.", "values": {"binding_energy_from_the_fermi_level_eV": 133.82, "binding_energy_shift_eV": -0.38, "initial_state_part_eV": -0.82, "screening_part_eV": 0.44, "counted_from": "the Fermi level", "reference_counted_from": "the Fermi level"}, "structure": {"cell": {"a": 5.121}, "sites": [["Sr", "3c", 0, 0.5, 0.5], ["Sn", "1a", 0, 0, 0], ["O", "1b", 0.5, 0.5, 0.5]], "relaxed_in": "r²SCAN+rVV10", "starting_structure": "a calculated one from the Materials Project"}, "ground_state": {"method": "r²SCAN+rVV10", "program": "our DFT code", "energy_above_hull_meV_per_atom": 0, "magnetic_order": "none"}, "notes_on_the_results": {"notes": ["The supercell has few carriers with which to screen the hole, and its Fermi level rises by 0.3 eV, so the energy may be too high by up to that much.", "The remaining notes are on the crystal's structure and ground state.", "The ground state's bands, in r²SCAN+rVV10, touch or overlap only slightly, and that functional can close a real gap."]}, "run_times": {"this_property": ["VASP, r²SCAN ground state with its core levels, 2 runs: 19 s (1 atom, 16×16×16 k-mesh) and 32 s (5 atoms, 686 k-points) on 16 vCPUs (AMD EPYC).", "VASP, r²SCAN ΔSCF core-level binding energy from a ground state and a core-hole run, 2 runs: 4.8 min (40 atoms, 3×3×3 k-mesh) and 13 min (27 atoms, 16 k-points) on 16 vCPUs.", "Together these used 4.9 vCPU-hours.", "Its runs, timed or not, include those on its reference."]}}